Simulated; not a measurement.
{"formula": "Ta3AsP6O24", "space_group": "R3", "property": "large polarons", "method": {"name": "r²SCAN, by Fröhlich's model and Feynman's solution of it, from the band masses, the Born charges and the vibrations at Γ", "program": "dft", "known_error": "In our tests on six simple semiconductors and halides, the electrons' coupling lay within 20% of the value that follows from measurements in five (listed by Devreese, arXiv:cond-mat/0004497) and was half of it in CuCl (whose measured phonon we took from memory), and holes, edges of d or f bands and compounds of Pb, Bi or Po weren't tested."}, "notes": ["Spin–orbit coupling is left out. Where an edge is made of the levels of Ta or As, other than s levels, it can change that carrier's mass severalfold, and the other values change with the mass.", "Masses are in electron masses, at the polar phonons' energy from each band edge, and α is the Fröhlich coupling. The model leaves out short-range forces, which can trap a carrier whatever its α.", "Here k is in the reciprocal vectors of the cell that is given.", "The remaining notes are on the crystal's structure and ground state.", "In a wide-gap oxide of Ti, V, Nb, Ta, Mo or W, the gap in r²SCAN is typically 0 to 15% below the measured edge of absorption, by our tests."], "structure": {"cell": {"a": 8.644, "c": 22.398}, "sites": [["Ta", "3a", 0, 0, 0], ["Ta", "3a", 0, 0, 0.215], ["Ta", "3a", 0, 0, 0.4963], ["As", "3a", 0, 0, 0.7104], ["P", "9b", 0.008, 0.2812, 0.1056], ["P", "9b", 0.0532, 0.668, 0.2733], ["O", "9b", 0.0184, 0.1892, 0.1631], ["O", "9b", 0.0213, 0.8257, 0.5492], ["O", "9b", 0.0661, 0.2069, 0.0525], ["O", "9b", 0.0772, 0.2365, 0.7647], ["O", "9b", 0.1468, 0.6751, 0.9289], ["O", "9b", 0.1563, 0.4787, 0.1129], ["O", "9b", 0.1839, 0.735, 0.3245], ["O", "9b", 0.1796, 0.7286, 0.6195]], "relaxed_in": "r²SCAN", "starting_structure": "a guess, made by putting other elements into another crystal's structure, and relaxing or resizing it with learned potentials"}, "values": {"electron_frohlich_coupling": 7.61, "electron_polaron_binding_meV": null, "electron_polaron_mass_m_e": null, "hole_frohlich_coupling": null, "hole_polaron_binding_meV": null, "hole_polaron_mass_m_e": null, "mean_longitudinal_polar_phonon_meV": 63}, "ground_state": {"method": "r²SCAN", "program": "dft", "energy_above_hull_meV_per_atom": 0, "magnetic_order": "none"}, "notes_on_the_results": {"notes": ["ε∞ is 3.24 and ε₀ is 17.8, and 1/ε∞ − 1/ε₀, as a mean over directions, is 0.252. The longitudinal polar modes that screen most lie between 14 and 153 meV. One mean stands for them only roughly.", "Electrons, at the zone-boundary point k = (0, 0, 1.5): the conductivity mass is 3.2, and α uses ⟨√m⟩² = 3.5. Summed over the polar modes, α is 7.61, and with a mean phonon of 63 meV the length √(ħ/2mω) is 4.2 Å. The polaron is bound by 570 meV, and its mass is 80. The polaron's binding and mass count as no value, since so strongly coupled a carrier may well trap itself and hop, which a large polaron's model doesn't describe.", "Holes, at the zone-boundary point k = (0, 0, 1.5): their bands are flat in some direction, so they have no mass, and the model doesn't apply."]}, "run_times": {"this_property": ["r²SCAN DFPT Γ-point phonons, permittivity and Born charges with their ground state (34 atoms, 25 k-points, further k-points of its own for the field's response): 1.7 min on 16 vCPUs (Intel Xeon).", "r²SCAN single point with band energies (34 atoms, 25 k-points, bands at 77 k-points): 45 s on 16 vCPUs (Intel Xeon).", "Together these used 39 vCPU-minutes."]}}